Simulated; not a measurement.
{"formula": "RuS2", "space_group": "Pa-3", "property": "relaxed structure and ground state", "method": {"name": "B3LYP", "program": "dft", "in_general": "The crystal is relaxed with density functional theory in a plane-wave PAW code, using B3LYP, a hybrid functional that was fitted to molecules, with a fifth of exact exchange, with spin. DFT starts from a learned potential's guess (PET-MAD or PET-OMat) where that lies near the starting structure, and from the starting structure too where the guess goes far. A few collinear magnetic orders are tried wherever a moment survives, and the relaxation keeps the starting symmetry unless such an order lowers it. All this is at 0 K, for perfectly ordered crystals, without zero-point energy, spin–orbit coupling, a Hubbard U or long-range dispersion forces. Here r²SCAN relaxes each crystal first and searches its magnetic orders. B3LYP then relaxes it again on a coarser k-mesh, and its energy is corrected to the usual mesh by the change that r²SCAN shows between the two. In HSE06, where we tested it, that leaves an error of about 2 meV per atom in an insulator, and up to 20 in a metal. Where both functionals give a crystal no moments and a gap of over 0.15 eV, and r²SCAN shows that the coarser mesh displaces its structure, that is corrected in the same way."}, "values": {"volume_Å3_per_atom": 15.5, "density_g_per_cm3": 5.9, "formation_energy_eV_per_atom": -0.686, "band_gap_eV": 2.5, "least_direct_gap_eV": 2.88, "magnetic_order": "none"}, "structure": {"cell": {"a": 5.708}, "sites": [["Ru", "4a", 0, 0, 0], ["S", "8c", 0.3904, 0.3904, 0.3904]], "relaxed_in": "B3LYP", "starting_structure": "a measured one from the Crystallography Open Database", "before_relaxation": {"space_group": "Pa-3", "cell": {"a": 5.611}, "sites": [["Ru", "4a", 0, 0, 0], ["S", "8c", 0.3883, 0.3883, 0.3883]]}}, "measured": ["Measured at an unlisted temperature: a = 5.611 Å (Lutz et al., Acta Crystallographica C, 1990; COD 9016356). The relaxed volume is 5.3% larger. In the measured cell, the relaxed fractional coordinates put every atom within 0.02 Å of its measured place."], "notes_on_the_results": {"notes": ["Relaxed RuS₂: space group Pa-3, 12 atoms in the primitive cell, 15.50 Å³ per atom, 5.90 g/cm³", "Neighbours: Ru has 6 S at 2.40 Å [RuS₆ octahedron, angles 86 to 94°]. S has 1 S at 2.17 Å and 3 Ru at 2.40 Å.", "Formation energy: −0.686 eV per atom, from hcp Ru (space group P6_3/mmc) and orthorhombic S₈ (space group Fddd).", "Magnetism: no moments. No lower state with moments came from a search in r²SCAN, or from a start with high spins in B3LYP.", "r²SCAN had relaxed the crystal to 14.89 Å³ per atom.", "Band gap (B3LYP): 2.50 eV, indirect, from a point near k = (0.4, 0.4, 0) to Γ. The least direct gap is 2.88 eV, at Γ. On this structure r²SCAN's gap is 1.17 eV, from a point near k = (0.47, 0, 0) to Γ, and its least direct gap is 1.38 eV. Here k is in the reciprocal axes of the conventional cell."]}, "run_times": {"this_calculation": ["r²SCAN single point, 5 runs (12 atoms): from 2 s (54 k-points) to 12 s (54 k-points, spin-polarised) on 4 vCPUs, summing to 32 s.", "r²SCAN relaxation (12 atoms, 5×5×5 k-mesh, 4 steps): 11 s on 4 vCPUs (AMD EPYC).", "B3LYP single point, 4 runs (12 atoms, 54 k-points): from 29 s to 42 s (spin-polarised) on 16 vCPUs, summing to 2.2 min.", "PBEsol+U single point (12 atoms, 3×3×3 k-mesh, spin-polarised): 3 s on 4 vCPUs (AMD EPYC).", "B3LYP relaxation (12 atoms, 54 k-points, 5 steps): 2.0 min on 16 vCPUs (Intel Xeon).", "r²SCAN single point with band energies, 3 runs (12 atoms, 54 k-points): from 3 s (bands at 7 k-points) to 5 s (bands at 32 k-points) on 4 vCPUs (AMD EPYC), summing to 12 s.", "B3LYP single point with band energies (12 atoms, 5×5×5 k-mesh, bands at 2 k-points): 42 s on 16 vCPUs (Intel Xeon).", "Together these used 83 vCPU-minutes."]}}